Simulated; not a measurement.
{"material": "amorphous Al₇₆Ti₂₄ oxide", "nominal_atomic_percent": {"Al": 29.01, "O": 61.83, "Ti": 9.16}, "how_its_cells_were_made": "The learned potential PET-MAD-S 1.6 cooled 6 melts of about 99 atoms (starting temperature 3200 to 3300 K) at 70 to 74 K/ps, with its pressure corrected to DFT's, to 45% of their starting temperature, and then to 300 K in a few ps. VASP, in r²SCAN+rVV10 without spin, then relaxed each glass's atoms and volume at 0 K. Springs kept the hot anions from pairing. So fast a quench leaves more disorder than a real glass has, and the composition may really crystallise or unmix.", "cells": 6, "density": {"method": "The volume that VASP's r²SCAN+rVV10 gave after the learned potential's quench.", "known_error": "It was 4% from the measured density (root mean square) in 45 oxide glasses and dense films.", "g_per_cm3": 3.39}, "thermal_conductivity": {"method": "Calculated by the harmonic theory of Allen and Feldman, in r²SCAN+rVV10 without spin, by our plane-wave PAW DFT code. That relaxed each cell's atoms again at its volume, to 0.003 eV/Å, and found its force constants by perturbation theory, at 500 eV and Γ. They were interpolated to 4×4×4 wavevectors, with the long-ranged forces of the Born charges. A mode's diffusivity sums its couplings to the others by the heat flux, and we gave that sum's delta function a Gaussian's standard deviation of 1.4 to 1.5 meV, which is four spacings of the lower half of the modes. The modes have Bose–Einstein statistics, and the structure is frozen at every temperature. Anharmonicity, the long free paths of sound waves, any electrons' heat and a film's interfaces are left out.", "known_error": "It usually reads low, and it failed its check on films. For about 55 bulk oxide glasses at room temperature, it gave a median 0.8 of the measured value, and 0.65 to 1.1 for eight in ten. About a quarter of those were measured as diffusivities, which we multiplied by our own heat capacities. For 19 oxide and nitride films the median was 0.8 too, but that range was 0.5 to 1.6, and it predicted the changes between one laboratory's films no better than assuming none. In–Zn and In–Ga–Zn oxides read 0.45 to 0.75, and no oxide of Hf or Zr could be checked. Other temperatures are nearly unchecked, and the cold values can be much lower still, as Si₃N₄'s was at 100 K.", "numerical_tests": "In tests on three to fourteen oxide cells each, other k-points, a higher cutoff or HSE06 moved the value at 300 K by under 2%. Twice the atoms moved Al₂O₃'s by 2%, and SiO₂'s by −1 ± 8%. VASP's force constants, with our own sum, agreed within 3% in two cells.", "cautions": ["Some of these results are doubtful; see the notes after them."], "at_300_k_w_per_m_k": 1.43, "its_standard_error_over_the_cells": 0.02, "by_cell_at_300_k_w_per_m_k": {"1": 1.48, "2": 1.43, "3": 1.47, "4": 1.43, "5": 1.39, "6": 1.37}, "thermal_diffusivity_at_300_k_mm2_per_s": 0.562, "by_temperature_w_per_m_k": {"100 K": 0.547, "150 K": 0.865, "200 K": 1.11, "250 K": 1.29, "300 K": 1.43, "400 K": 1.6, "500 K": 1.7, "600 K": 1.76}, "notes_on_the_results": {"cautions": ["In cell 1, some interpolated modes away from Γ are imaginary, and are left out.", "In cell 1, halving or doubling the Gaussian changes the value at 100 K by 12%."]}}, "minimum_thermal_conductivity": {"method": "Cahill and Pohl's formula, for comparison, with the speeds of sound from Voigt's averages of VASP's r²SCAN+rVV10 elastic constants. For those a learned potential proposed how the ions follow a strain.", "known_error": "For about 75 oxides and nitrides, the value at 300 K was a median 1.0 times the measured one, and 0.7 to 1.6 for eight in ten. Such cells' Young's moduli average about a fifth under the measured ones, so the speeds are probably a tenth low.", "longitudinal_and_transverse_speeds_km_per_s": [7.58, 4.09], "at_300_k_w_per_m_k": 1.4, "at_high_temperature_w_per_m_k": 1.8}, "thermodynamics": {"method": "Our harmonic sums over the same r²SCAN+rVV10 modes of our DFT code, at constant volume.", "known_error": "They weren't checked against measurements. They leave out anharmonicity, expansion, the glass transition and the configurational entropy.", "heat_capacity_j_per_g_k": {"100 K": 0.219, "150 K": 0.388, "200 K": 0.536, "250 K": 0.655, "300 K": 0.749, "400 K": 0.875, "500 K": 0.951, "600 K": 0.999}, "vibrational_entropy_at_300_k_j_per_k_and_mole_of_atoms": 13.9, "zero_point_energy_mev_per_atom": 87.0}, "vibrations": {"method": "Our sums over the same harmonic r²SCAN+rVV10 modes and Allen–Feldman diffusivities of our DFT code, with the cells pooled. A participation ratio is 1 where all atoms share a mode's energy equally.", "known_error": "They weren't checked against measurements. In four cells of various glasses, VASP's wavenumbers agreed within about 5 cm⁻¹ (root mean square). So small a cell describes the lowest band poorly, and overstates a localised mode's participation ratio.", "columns": ["per cent of the modes", "their mean diffusivity in mm²/s", "per cent of the conductivity at 300 K", "their mean participation ratio at Γ", "per cent of the infrared intensity at Γ, by the Born charges of every cell"], "by_wavenumber_per_cm": {"0 to 100": [2.6, 1.293, 8.9, 0.31, 0.4], "100 to 200": [11.0, 0.73, 20.6, 0.46, 2.7], "200 to 300": [15.3, 0.623, 22.7, 0.49, 7.1], "300 to 400": [15.2, 0.567, 18.4, 0.5, 12.6], "400 to 500": [13.3, 0.505, 12.4, 0.47, 15.0], "500 to 600": [12.4, 0.416, 8.0, 0.43, 20.2], "600 to 700": [10.6, 0.317, 4.3, 0.38, 17.7], "700 to 800": [9.0, 0.284, 2.6, 0.31, 13.9], "800 to 900": [7.1, 0.284, 1.6, 0.23, 7.1], "900 to 1000": [3.2, 0.198, 0.4, 0.1, 2.7], "1000 to 1100": [0.3, 0.113, 0.0, 0.03, 0.4]}}, "dielectric_response": {"method": "Perturbation theory in r²SCAN+rVV10 by our DFT code, on a shifted 2×2×2 mesh, with the ions' part from the harmonic modes at Γ. One soft mode can dominate that part in a cell, so these are medians over every cell.", "known_error": "These weren't themselves checked against measurements. In 356 oxide cells both constants were a median 2% above those of a method in VASP, whose static constant erred by about 25% against measured oxides. That one was 1.6 to 1.8 times too high for five of nine films with much La or Zr, and only 0.4 to 0.6 of the four highest measured constants, those of Nb₂O₅, SrTa₂O₆, LaLuO₃ and a bismuth borate.", "electronic_dielectric_constant": 3.46, "static_dielectric_constant": 13.0, "mean_born_charges_e": {"Al": 2.94, "O": -2.02, "Ti": 4.29}}, "run_times": ["r²SCAN+rVV10 relaxation, perturbation theory with a field and Allen–Feldman sums in our DFT code, 6 runs (97 to 102 atoms): 320 to 400 s each on 16 vCPUs (AMD EPYC)."]}